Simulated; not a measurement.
{"subject": "Diffusion of O along the Σ7 (321)[-111] symmetric tilt boundary of W (bcc)", "series": ["Solutes and the host's own atoms diffusing along the Σ7 (321)[-111] symmetric tilt boundary of W (bcc), in which the moving element changes", "Diffusion of O along grain boundaries of W (bcc), in which the boundary changes", "Diffusion of O along the Σ7 (321)[-111] symmetric tilt boundary of metals, in which the host changes"], "method": "Plane-wave PAW r²SCAN, at a cutoff of 540 eV, with no spin–orbit coupling, zero-point energy, tunnelling or entropy. The periodic cell has 150 sites and one defect, 9.4 Å from its images. Its size is fixed, as are the atoms at its second boundary, 13.0 Å away. The perfect crystal's cell has 128 sites, and meshes that are about as dense. A learned potential proposed the defect's forms and the hops between them, some of several atoms at once, within about 4.5 Å of the boundary. An optimiser of ours then relaxed on r²SCAN's forces the forms that might be lowest, and the forms and saddles of the lowest routes, aiming at 0.03 eV/Å, on 4 k-points and with a Gaussian smearing of 0.25 eV. Those runs had no spin. Hops in which atoms pass from site to site in a ring round the cell were left out. Each relaxed hop was traced from end to end, in steps that move no atom by more than about 1 Å, so a short one may have no points but its ends and its top. No frequencies were calculated. Each energy is a single point on 26 k-points, with a search for lower electronic states, extrapolated from a smearing of 0.15 eV. There the program solves a few k-points and interpolates to the rest, and the search's trials take a coarser mesh. The other methods are such single points on r²SCAN's deciding structures, on 26 k-points, scaled to their own volume of W: PBEsol (510 eV, lengths × 0.9952) and RPBE (510 eV, lengths × 1.0091). Lengths, charges and moments are r²SCAN's. A route is a chain of hops that carries O on without end, at least partly along the named direction, and its migration barrier is its highest point over that defect's lowest form. Each activation energy counts from the lowest state in its own cell, so where the boundary binds the mover it can have a higher one than the crystal and still carry more. An activation energy adds the cost of forming that defect from the lowest state of O in the same cell, with the host's atoms taken from or given to the perfect crystal. O was made to travel only as an interstitial.", "known_errors": "In random cases without a gap, a second search, twice as hard and on another potential, changed the easiest direction's value by 0.03 eV on average (2% of the mean value), and by over 0.1 eV in 4 of 32, and the other direction's by 0.02 eV on average (1% of the mean value), and by over 0.1 eV in 3 of 32. In tests, mostly of metals' grain boundaries, a new search in a cell of about twice the area changed the easiest direction's value by 0.15 eV on average (8% of the mean value), and by over 0.1 eV in 7 of 12, and the other direction's by 0.13 eV on average (6% of the mean value), and by over 0.1 eV in 3 of 11. One ordered boundary or interface at 0 K isn't a real one, which is more disordered and has many routes.", "lab_check": "This sort missed its lab check, of activation energies in metals. Differences between guests in one metal were off by 0.41 eV, or 148% of their measured size. Differences between metals' self-diffusion were off by 0.50 eV, or 54% of their measured size. Most guests' measurements are of the triple product, which includes segregation, and were compared with the route's top over the guest in the perfect crystal. The median of three of our higher-energy boundaries stood for a polycrystal. Each was taken in its easiest direction, though a real polycrystal needs the harder ones too.", "clean_boundary": {"method": "r²SCAN", "crystal": "bcc", "sigma": 7, "disorientation_deg": 38.21, "energy_J_m2": 2.531, "excess_volume_A": 0.29, "work_of_separation_J_m2": 5.1, "roomiest_hole_radius_A": 2.1, "roomiest_hole_radius_in_the_bulk_A": 1.77, "repeat_in_coincidence_cells": 1, "found_by": "A search of 3,081 trials on interatomic potentials, ranked by the learned PET-MAD, varied the grains' slide, the boundary's number of atoms and its repeat, at the crystal's composition. r²SCAN relaxed the lowest candidates, and this is the lowest of those that ended soundly, or the simplest that ties with it."}, "in_the_perfect_crystal": [{"defect": "O on a site", "searched": {"PET-MAD": {"starts": 5, "forms": 1}, "r²SCAN": {"forms": 1}}, "forms": [{"form": "A", "O": {"neighbours_A": {"W": [2.05, 2.21, 2.21, 2.21, 2.21]}, "next_atom_beyond_those_A": 3.44, "Voronoi_volume_A3": 13.7, "from_the_nearest_W_site_A": 1.29, "Bader_charge_e": -1.23}, "over_the_lowest_form_eV": {"r²SCAN": 0.0}}], "lowest_form_over_the_lowest_state_of_O_here_eV": {"r²SCAN": 0.28, "PBEsol": 0.25, "RPBE": 0.18}}, {"defect": "O as an interstitial", "searched": {"PET-MAD": {"starts": 22, "forms": 2, "paths": 61}, "r²SCAN": {"forms": 1, "paths": 6, "further_tops_looked_at": 6}}, "forms": [{"form": "A", "O": {"neighbours_A": {"W": [1.95, 1.95, 1.95, 1.96]}, "next_atom_beyond_those_A": 2.91, "Voronoi_volume_A3": 10.2, "Bader_charge_e": -1.31}, "over_the_lowest_form_eV": {"r²SCAN": 0.0}}], "lowest_form_over_the_lowest_state_of_O_here_eV": {"r²SCAN": 0.0, "PBEsol": 0.0, "RPBE": 0.0}, "main_hops": [{"hop": 1, "between_forms": ["A", "A"], "atoms_that_move_A": [["O", 1.12]], "O_at_the_top": {"neighbours_A": {"W": [1.92, 1.92, 2.01, 2.27, 2.28]}, "next_atom_beyond_those_A": 2.69, "Voronoi_volume_A3": 10.0, "Bader_charge_e": -1.32}, "top_over_its_two_ends_eV": {"r²SCAN": [0.17, 0.17]}, "top_over_the_lowest_form_eV": {"r²SCAN": 0.17}}], "lowest_route_in_any_direction": {"hops_in_a_repeat": 3, "repeat_A": 2.74, "highest_hop": 1, "migration_barrier_eV": {"r²SCAN": 0.17, "PBEsol": 0.2, "RPBE": 0.21}}}], "at_the_boundary": [{"defect": "O on a site", "searched": {"PET-MAD": {"starts": 26, "forms": 10}, "r²SCAN": {"forms": 1}}, "forms": [{"form": "A", "O": {"height_A": 0.68, "neighbours_A": {"W": [2.09, 2.22, 2.24, 2.27, 2.36]}, "next_atom_beyond_those_A": 2.82, "Voronoi_volume_A3": 14.0, "from_the_nearest_W_site_A": 1.74, "Bader_charge_e": -1.25}, "over_the_lowest_form_eV": {"r²SCAN": 0.0}}], "lowest_form_over_the_lowest_state_of_O_here_eV": {"r²SCAN": 1.63, "PBEsol": 1.61, "RPBE": 1.55}}, {"defect": "O as an interstitial", "searched": {"PET-MAD": {"starts": 130, "forms": 52, "paths": 761}, "r²SCAN": {"forms": 8, "paths": 8, "further_tops_looked_at": 36}}, "forms": [{"form": "A", "O": {"height_A": 0.49, "neighbours_A": {"W": [2.02, 2.04, 2.05, 2.11]}, "next_atom_beyond_those_A": 2.85, "Voronoi_volume_A3": 13.0, "Bader_charge_e": -1.27}, "over_the_lowest_form_eV": {"r²SCAN": 0.0}}, {"form": "B", "O": {"height_A": 0.32, "neighbours_A": {"W": [2.06, 2.08, 2.08, 2.12]}, "next_atom_beyond_those_A": 2.84, "Voronoi_volume_A3": 12.5, "Bader_charge_e": -1.27}, "over_the_lowest_form_eV": {"r²SCAN": 0.05}}, {"form": "C", "O": {"height_A": 0.77, "neighbours_A": {"W": [2.06, 2.07, 2.11, 2.13, 2.32]}, "next_atom_beyond_those_A": 3.12, "Voronoi_volume_A3": 12.2, "Bader_charge_e": -1.27}, "over_the_lowest_form_eV": {"r²SCAN": 0.09}}, {"form": "D", "O": {"height_A": 0.89, "neighbours_A": {"W": [2.06, 2.08, 2.11, 2.11]}, "next_atom_beyond_those_A": 2.59, "Voronoi_volume_A3": 12.4, "Bader_charge_e": -1.27}, "over_the_lowest_form_eV": {"r²SCAN": 0.2}}, {"form": "E", "O": {"height_A": 0.73, "neighbours_A": {"W": [2.03, 2.05, 2.07, 2.14, 2.14]}, "next_atom_beyond_those_A": 2.64, "Voronoi_volume_A3": 10.2, "Bader_charge_e": -1.34}, "over_the_lowest_form_eV": {"r²SCAN": 0.94}}, {"form": "F", "O": {"height_A": 0.16, "neighbours_A": {"W": [1.96, 2.0, 2.02, 2.17, 2.18]}, "next_atom_beyond_those_A": 2.85, "Voronoi_volume_A3": 10.4, "Bader_charge_e": -1.31}, "over_the_lowest_form_eV": {"r²SCAN": 1.58}}, {"form": "G", "O": {"height_A": 1.13, "neighbours_A": {"W": [1.99, 2.03, 2.13, 2.19, 2.21, 2.39]}, "next_atom_beyond_those_A": 3.37, "Voronoi_volume_A3": 10.1, "Bader_charge_e": -1.33}, "over_the_lowest_form_eV": {"r²SCAN": 1.62}}], "lowest_form_over_the_lowest_state_of_O_here_eV": {"r²SCAN": 0.0, "PBEsol": 0.0, "RPBE": 0.0}, "main_hops": [{"hop": 1, "between_forms": ["D", "A"], "atoms_that_move_A": [["O", 1.82]], "O_at_the_top": {"height_A": 0.63, "neighbours_A": {"W": [2.05, 2.06, 2.06]}, "next_atom_beyond_those_A": 2.48, "Voronoi_volume_A3": 12.5, "Bader_charge_e": -1.27}, "top_over_its_two_ends_eV": {"r²SCAN": [0.29, 0.49]}, "top_over_the_lowest_form_eV": {"r²SCAN": 0.49}}, {"hop": 2, "between_forms": ["A", "D"], "atoms_that_move_A": [["O", 1.28]], "O_at_the_top": {"height_A": 0.78, "neighbours_A": {"W": [2.03, 2.03, 2.08, 2.35, 2.52]}, "next_atom_beyond_those_A": 3.11, "Voronoi_volume_A3": 12.8, "Bader_charge_e": -1.26}, "top_over_its_two_ends_eV": {"r²SCAN": [0.5, 0.3]}, "top_over_the_lowest_form_eV": {"r²SCAN": 0.5}}, {"hop": 3, "between_forms": ["A", "E"], "atoms_that_move_A": [["O", 1.81]], "O_at_the_top": {"height_A": 0.66, "neighbours_A": {"W": [2.01, 2.04, 2.12, 2.22, 2.46, 2.5]}, "next_atom_beyond_those_A": 3.06, "Voronoi_volume_A3": 11.1, "Bader_charge_e": -1.3}, "top_over_its_two_ends_eV": {"r²SCAN": [1.44, 0.5]}, "top_over_the_lowest_form_eV": {"r²SCAN": 1.44}}, {"hop": 4, "between_forms": ["G", "F"], "atoms_that_move_A": [["O", 1.85]], "O_at_the_top": {"height_A": 0.31, "neighbours_A": {"W": [1.91, 1.96, 2.07, 2.07]}, "next_atom_beyond_those_A": 2.69, "Voronoi_volume_A3": 10.6, "Bader_charge_e": -1.28}, "top_over_its_two_ends_eV": {"r²SCAN": [0.53, 0.57]}, "top_over_the_lowest_form_eV": {"r²SCAN": 2.15}}, {"hop": 5, "between_forms": ["E", "F"], "atoms_that_move_A": [["O", 1.85]], "O_at_the_top": {"height_A": 0.63, "neighbours_A": {"W": [2.0, 2.02, 2.03, 2.24, 2.47, 2.51]}, "next_atom_beyond_those_A": 2.83, "Voronoi_volume_A3": 10.4, "Bader_charge_e": -1.27}, "top_over_its_two_ends_eV": {"r²SCAN": [1.26, 0.62]}, "top_over_the_lowest_form_eV": {"r²SCAN": 2.2}}, {"hop": 6, "between_forms": ["G", "C"], "atoms_that_move_A": [["O", 2.7]], "O_at_the_top": {"height_A": 0.54, "neighbours_A": {"W": [1.88, 1.89, 2.12, 2.19, 2.44]}, "next_atom_beyond_those_A": 3.07, "Voronoi_volume_A3": 11.4, "Bader_charge_e": -1.3}, "top_over_its_two_ends_eV": {"r²SCAN": [1.42, 2.95]}, "top_over_the_lowest_form_eV": {"r²SCAN": 3.04}}], "lowest_route_along_[-111]": {"hops_in_a_repeat": 2, "repeat_A": {"[-111]": 2.74, "[1-45]": 0.0}, "highest_hop": 2, "migration_barrier_eV": {"r²SCAN": 0.5, "PBEsol": 0.49, "RPBE": 0.48}}, "lowest_route_along_[1-45]": {"hops_in_a_repeat": 5, "repeat_A": {"[-111]": 0.92, "[1-45]": 6.85}, "highest_hop": 6, "migration_barrier_eV": {"r²SCAN": 3.04, "PBEsol": 3.08, "RPBE": 2.9}}}], "result": {"in the perfect crystal": {"carried_in_r²SCAN_by": "O as an interstitial", "activation_energy_eV": {"r²SCAN": 0.17, "PBEsol": 0.2, "RPBE": 0.21}}, "along [-111]": {"carried_in_r²SCAN_by": "O as an interstitial", "activation_energy_eV": {"r²SCAN": 0.5, "PBEsol": 0.49, "RPBE": 0.48}}, "along [1-45]": {"carried_in_r²SCAN_by": "O as an interstitial", "activation_energy_eV": {"r²SCAN": 3.04, "PBEsol": 3.08, "RPBE": 2.9}}, "segregation_energy_eV_negative_if_bound": {"r²SCAN": -3.05, "PBEsol": -2.93, "RPBE": -2.84}, "easiest_top_over_the_lowest_state_in_the_perfect_crystal_eV": {"r²SCAN": -2.55, "PBEsol": -2.44, "RPBE": -2.36}, "easiest_direction_less_the_perfect_crystal_eV": {"r²SCAN": 0.33, "PBEsol": 0.29, "RPBE": 0.27}, "agreement": "The methods agree on the sign. In r²SCAN, PBEsol and RPBE the activation energy is higher along the boundary. They span 0.06 eV, or 18% of the largest.", "with_the_segregation_energy_counted": {"about": "That difference plus the segregation energy is the change in the activation energy of the flux of O, while it's dilute and in equilibrium with the perfect crystal. A strongly bound one soon fills its sites, and then gains less.", "easiest_direction_less_the_perfect_crystal_eV": {"r²SCAN": -2.72, "PBEsol": -2.64, "RPBE": -2.57}, "agreement": "The methods agree on the sign. In r²SCAN, PBEsol and RPBE that flux has a lower activation energy along the boundary. They span 0.15 eV, or 6% of the largest."}, "log10_rates": {"about": "The common logarithm of (kT/h) exp(−E/kT), per second, with that activation energy as E. The prefactor is assumed, and entropies and correlation are left out, so it may be off by a few powers of ten.", "at_100_C": {"easiest direction": {"r²SCAN": 6.1, "PBEsol": 6.3, "RPBE": 6.4, "spread": 0.3}, "perfect crystal": {"r²SCAN": 10.6, "PBEsol": 10.2, "RPBE": 10.1, "spread": 0.5}}, "at_400_C": {"easiest direction": {"r²SCAN": 9.4, "PBEsol": 9.5, "RPBE": 9.6, "spread": 0.2}, "perfect crystal": {"r²SCAN": 11.9, "PBEsol": 11.6, "RPBE": 11.6, "spread": 0.3}}}}, "structures": {"of": "O as an interstitial, at the boundary, relaxed in r²SCAN", "cell_A": [[7.3185, 6.8458, 0.0], [-6.4037, 6.8458, 0.0], [0.0, 0.0, 25.9923]], "boundary_at_z_A": 13.0, "symbols": "W W W W W W W W W W W W W W W W W W W W W W W W W W W W W W W W W W W W W W W W W W W W W W W W W W W W W W W W W W W W W W W W W W W W W W W W W W W W W W W W W W W W W W W W W W W W W W W W W W W W W W W W W W W W W W W W W W W W W W W W W W W W W W W W W W W W W W W W W W W W W W W W W W W W W W O", "lowest_form_A": [[-3.21, 8.04, 0.61], [-1.44, 10.57, 1.1], [-2.21, 8.12, 24.26], [-2.31, 12.56, 25.34], [0.45, 1.2, 0.61], [2.22, 3.72, 1.1], [1.45, 1.27, 24.26], [1.35, 5.72, 25.34], [-0.47, 8.04, 0.61], [1.3, 10.57, 1.1], [0.53, 8.12, 24.26], [0.43, 12.56, 25.34], [2.28, 8.04, 0.61], [4.05, 10.57, 1.1], [3.28, 8.12, 24.26], [3.18, 12.56, 25.34], [5.02, 8.04, 0.61], [6.79, 10.57, 1.1], [6.02, 8.12, 24.26], [5.92, 12.56, 25.34], [-2.32, 12.93, 2.15], [-2.31, 8.57, 3.01], [-3.24, 10.98, 3.77], [-4.15, 13.43, 4.66], [-1.4, 9.04, 5.5], [-2.31, 11.47, 6.32], [-2.31, 7.08, 7.18], [-3.21, 9.52, 8.03], [-4.14, 11.95, 8.82], [-1.36, 7.57, 9.72], [-2.2, 9.98, 10.6], [-3.26, 12.4, 11.25], [-3.13, 8.01, 12.3], [-2.3, 12.51, 13.61], [-4.07, 10.03, 14.34], [-3.18, 7.62, 15.18], [-3.18, 11.98, 16.06], [-2.25, 9.56, 16.83], [-1.34, 7.11, 17.69], [-4.09, 11.5, 18.55], [-3.17, 9.07, 19.36], [-3.18, 13.45, 20.21], [-2.26, 11.01, 21.09], [-1.34, 8.58, 21.86], [-4.1, 12.95, 22.74], [-3.21, 10.55, 23.71], [1.34, 6.08, 2.15], [1.35, 1.73, 3.01], [0.42, 4.14, 3.77], [-0.49, 6.58, 4.66], [2.26, 2.19, 5.5], [1.34, 4.62, 6.32], [1.35, 0.23, 7.18], [0.44, 2.67, 8.03], [-0.48, 5.1, 8.84], [2.29, 0.72, 9.7], [1.42, 3.14, 10.57], [0.41, 5.56, 11.26], [0.4, 1.05, 12.26], [1.38, 5.7, 13.64], [-0.48, 3.14, 14.22], [0.46, 0.77, 15.17], [0.46, 5.14, 16.05], [1.4, 2.71, 16.82], [2.31, 0.26, 17.69], [-0.43, 4.65, 18.54], [0.48, 2.22, 19.36], [0.48, 6.61, 20.21], [1.39, 4.16, 21.09], [2.32, 1.74, 21.86], [-0.44, 6.1, 22.74], [0.45, 3.7, 23.71], [0.42, 12.93, 2.15], [0.44, 8.57, 3.01], [-0.49, 10.98, 3.77], [-1.41, 13.43, 4.66], [1.34, 9.04, 5.51], [0.43, 11.47, 6.32], [0.44, 7.08, 7.18], [-0.46, 9.52, 8.05], [-1.39, 11.95, 8.83], [1.37, 7.57, 9.73], [0.5, 9.98, 10.69], [-0.54, 12.39, 11.25], [-0.42, 7.98, 12.34], [0.44, 12.49, 13.61], [-1.34, 9.99, 14.12], [-0.44, 7.63, 15.17], [-0.44, 11.97, 16.03], [0.48, 9.56, 16.79], [1.4, 7.11, 17.69], [-1.34, 11.5, 18.54], [-0.42, 9.07, 19.35], [-0.43, 13.45, 20.21], [0.48, 11.01, 21.09], [1.41, 8.59, 21.86], [-1.36, 12.95, 22.74], [-0.47, 10.55, 23.71], [3.17, 12.93, 2.15], [3.18, 8.57, 3.01], [2.25, 10.99, 3.77], [1.34, 13.43, 4.66], [4.08, 9.04, 5.51], [3.17, 11.47, 6.33], [3.18, 7.08, 7.18], [2.27, 9.52, 8.07], [1.35, 11.94, 8.84], [4.11, 7.57, 9.73], [3.23, 9.97, 10.69], [2.23, 12.41, 11.26], [2.32, 7.98, 12.33], [3.2, 12.54, 13.61], [1.42, 9.98, 14.11], [2.31, 7.63, 15.16], [2.3, 11.98, 16.02], [3.22, 9.56, 16.79], [4.15, 7.12, 17.69], [1.4, 11.5, 18.53], [2.32, 9.07, 19.35], [2.31, 13.45, 20.21], [3.22, 11.01, 21.09], [4.15, 8.59, 21.86], [1.38, 12.95, 22.74], [2.28, 10.55, 23.71], [5.91, 12.93, 2.15], [5.92, 8.57, 3.01], [5.0, 10.99, 3.77], [4.08, 13.43, 4.66], [6.83, 9.04, 5.5], [5.92, 11.47, 6.32], [5.92, 7.08, 7.18], [5.01, 9.52, 8.06], [4.1, 11.94, 8.85], [6.85, 7.58, 9.72], [5.96, 9.98, 10.68], [4.98, 12.41, 11.27], [5.06, 7.98, 12.34], [5.95, 12.52, 13.62], [4.16, 9.99, 14.12], [5.04, 7.61, 15.17], [5.04, 11.98, 16.03], [5.96, 9.56, 16.78], [6.89, 7.11, 17.69], [4.14, 11.5, 18.53], [5.06, 9.07, 19.35], [5.06, 13.45, 20.21], [5.97, 11.01, 21.09], [6.9, 8.58, 21.86], [4.13, 12.94, 22.74], [5.02, 10.55, 23.71], [1.73, 2.58, 12.51]], "top_of_the_easiest_route_A": [[-3.21, 8.04, 0.61], [-1.44, 10.57, 1.1], [-2.21, 8.12, 24.26], [-2.31, 12.56, 25.34], [0.45, 1.2, 0.61], [2.22, 3.72, 1.1], [1.45, 1.27, 24.26], [1.35, 5.72, 25.34], [-0.47, 8.04, 0.61], [1.3, 10.57, 1.1], [0.53, 8.12, 24.26], [0.43, 12.56, 25.34], [2.28, 8.04, 0.61], [4.05, 10.57, 1.1], [3.28, 8.12, 24.26], [3.18, 12.56, 25.34], [5.02, 8.04, 0.61], [6.79, 10.57, 1.1], [6.02, 8.12, 24.26], [5.92, 12.56, 25.34], [-2.33, 12.94, 2.15], [-2.32, 8.58, 3.01], [-3.24, 11.0, 3.77], [-4.16, 13.45, 4.66], [-1.41, 9.06, 5.51], [-2.33, 11.49, 6.33], [-2.32, 7.1, 7.18], [-3.23, 9.54, 8.06], [-4.16, 11.98, 8.82], [-1.4, 7.6, 9.74], [-2.29, 9.99, 10.69], [-3.26, 12.49, 11.24], [-3.06, 7.86, 12.42], [-2.28, 12.47, 13.6], [-4.05, 10.01, 14.27], [-3.16, 7.59, 15.18], [-3.17, 11.95, 16.04], [-2.24, 9.53, 16.81], [-1.33, 7.09, 17.69], [-4.07, 11.48, 18.54], [-3.16, 9.05, 19.35], [-3.17, 13.44, 20.21], [-2.26, 11.0, 21.09], [-1.33, 8.57, 21.86], [-4.1, 12.94, 22.74], [-3.21, 10.55, 23.71], [1.33, 6.09, 2.15], [1.34, 1.74, 3.01], [0.42, 4.15, 3.77], [-0.5, 6.6, 4.66], [2.25, 2.21, 5.5], [1.33, 4.64, 6.32], [1.34, 0.25, 7.18], [0.42, 2.7, 8.03], [-0.5, 5.13, 8.82], [2.28, 0.74, 9.7], [1.32, 3.21, 10.54], [0.4, 5.59, 11.26], [0.49, 1.12, 12.3], [1.4, 5.67, 13.62], [-0.42, 3.12, 14.18], [0.5, 0.75, 15.15], [0.49, 5.11, 16.04], [1.41, 2.69, 16.82], [2.33, 0.24, 17.69], [-0.42, 4.64, 18.53], [0.5, 2.2, 19.35], [0.49, 6.59, 20.21], [1.4, 4.15, 21.09], [2.33, 1.73, 21.86], [-0.44, 6.09, 22.74], [0.45, 3.7, 23.71], [0.42, 12.93, 2.15], [0.43, 8.58, 3.01], [-0.5, 11.0, 3.77], [-1.42, 13.44, 4.66], [1.33, 9.06, 5.51], [0.42, 11.49, 6.33], [0.42, 7.1, 7.19], [-0.49, 9.54, 8.07], [-1.41, 11.97, 8.84], [1.35, 7.61, 9.73], [0.46, 10.0, 10.7], [-0.52, 12.43, 11.25], [-0.42, 7.98, 12.34], [0.47, 12.5, 13.6], [-1.27, 9.98, 14.17], [-0.42, 7.59, 15.17], [-0.42, 11.95, 16.02], [0.5, 9.54, 16.8], [1.42, 7.09, 17.69], [-1.33, 11.48, 18.53], [-0.41, 9.05, 19.35], [-0.42, 13.44, 20.21], [0.49, 11.0, 21.09], [1.42, 8.57, 21.86], [-1.36, 12.94, 22.74], [-0.46, 10.55, 23.71], [3.16, 12.93, 2.15], [3.17, 8.58, 3.01], [2.24, 11.0, 3.77], [1.33, 13.44, 4.66], [4.07, 9.05, 5.51], [3.16, 11.49, 6.33], [3.17, 7.11, 7.19], [2.26, 9.54, 8.07], [1.34, 11.96, 8.85], [4.1, 7.61, 9.72], [3.21, 9.99, 10.7], [2.23, 12.43, 11.26], [2.33, 7.99, 12.34], [3.22, 12.46, 13.61], [1.44, 9.96, 14.12], [2.33, 7.6, 15.17], [2.31, 11.95, 16.03], [3.24, 9.54, 16.79], [4.16, 7.09, 17.68], [1.41, 11.48, 18.53], [2.33, 9.05, 19.35], [2.32, 13.44, 20.21], [3.23, 11.0, 21.08], [4.16, 8.57, 21.86], [1.39, 12.94, 22.74], [2.28, 10.55, 23.71], [5.91, 12.94, 2.15], [5.92, 8.58, 3.01], [4.99, 11.0, 3.77], [4.07, 13.44, 4.66], [6.82, 9.05, 5.5], [5.9, 11.49, 6.32], [5.91, 7.1, 7.18], [5.0, 9.54, 8.06], [4.08, 11.96, 8.84], [6.85, 7.6, 9.72], [5.96, 9.99, 10.68], [4.98, 12.4, 11.26], [5.1, 7.99, 12.35], [5.98, 12.46, 13.62], [4.18, 9.95, 14.12], [5.07, 7.58, 15.16], [5.06, 11.95, 16.03], [5.99, 9.53, 16.78], [6.9, 7.09, 17.68], [4.16, 11.48, 18.53], [5.07, 9.05, 19.35], [5.07, 13.44, 20.21], [5.98, 11.0, 21.09], [6.9, 8.57, 21.86], [4.13, 12.94, 22.74], [5.02, 10.55, 23.71], [2.38, 2.79, 12.22]]}, "run_times": ["search for forms and paths on the learned potential PET-MAD, 24 runs (128 to 151 atoms): 3 to 2,094 s each on 8 vCPUs (AMD EPYC, Intel Xeon).", "search for forms and paths on the learned potential PET-MAD (151 atoms): 7,058 s on 16 vCPUs (AMD EPYC).", "force constants on the learned potential PET-MAD, from which DFT's optimiser starts, 8 runs (150 to 151 atoms): 43 to 112 s each on 8 vCPUs (AMD EPYC, Intel Xeon).", "r²SCAN relaxations of forms, paths and saddles in the DFT code, 15 runs (150 to 151 atoms): 14 to 94 s each on one H100.", "r²SCAN single point, with a search for lower electronic states, in the DFT code, 18 runs (128 to 151 atoms): 40 to 54 s each on one H100.", "PBEsol stresses of the perfect crystal, for its lattice, in the DFT code (1 atoms): 4 s on 16 vCPUs (AMD EPYC).", "PBEsol single point, with a search for lower electronic states, in the DFT code, 10 runs (128 to 151 atoms): 16 to 31 s each on one H100.", "RPBE stresses of the perfect crystal, for its lattice, in the DFT code (1 atoms): 5 s on 16 vCPUs (AMD EPYC).", "RPBE single point, with a search for lower electronic states, in the DFT code, 10 runs (128 to 151 atoms): 16 to 31 s each on one H100.", "r²SCAN relaxations of forms, paths and saddles in the DFT code, 14 runs (128 to 129 atoms): 127 to 3,894 s each on 8 vCPUs (AMD EPYC, AMD EPYC 9755, Intel Xeon).", "r²SCAN single point, with a search for lower electronic states, in the DFT code (128 atoms): 533 s on 16 vCPUs (AMD EPYC).", "PBEsol single point, with a search for lower electronic states, in the DFT code (128 atoms): 125 s on 16 vCPUs (AMD EPYC).", "RPBE single point, with a search for lower electronic states, in the DFT code (128 atoms): 130 s on 16 vCPUs (AMD EPYC)."]}